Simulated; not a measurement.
{"formula": "Ca2LaZn4Si4", "space_group": "Immm", "property": "pair of antisites", "of": {"defect": "Si and Zn on each other's sites", "charge": 0}, "method": {"name": "r²SCAN supercell, relaxed in a fixed cell", "program": "dft", "known_error": "It wasn't checked against measurement; in our tests larger cells changed it by up to 0.52 eV, and may change it by more where the two atoms aren't neighbours or leave their sites."}, "notes": ["Two nearby atoms of unlike elements, from among Ca, La, Si and Zn, were exchanged in a supercell of 55 atoms that repeats every 9.4 Å, and all atoms were relaxed in the fixed cell.", "An element's sites are numbered in the order in which the structure lists them."], "values": {"energy_to_exchange_two_nearby_atoms_eV": 0.02}, "structure": {"cell": {"a": 4.168, "b": 4.25, "c": 24.757}, "sites": [["Ca", "4i", 0, 0, 0.1474], ["La", "2b", 0, 0.5, 0.5], ["Zn", "4i", 0, 0, 0.4036], ["Zn", "4j", 0.5, 0, 0.2503], ["Si", "4i", 0, 0, 0.3076], ["Si", "4j", 0.5, 0, 0.4521]], "relaxed_in": "r²SCAN", "starting_structure": "a calculated one from the Open Quantum Materials Database"}, "ground_state": {"method": "r²SCAN", "program": "dft", "energy_above_hull_meV_per_atom": 14, "magnetic_order": "none"}, "notes_on_the_results": {"notes": ["The cheapest pair that stays exchanged is Si1–Zn1 (2.38 Å), whose exchange takes 0.02 eV.", "The mean distance to the atoms that were nearest to each site goes from 2.51 to 2.51 Å with Zn on Si1's site (1 Si and 4 Zn, which end at 2.40 to 2.57 Å) and from 2.40 to 2.40 Å with Si on Zn1's site (1 Zn and 2 Si).", "A learned potential (PET-OMat) gave DFT its first guesses, and found no other low minimum by pushing the atoms around this pair, leaving aside any in which it goes back. Also relaxed: Ca–La (4.20 Å), 0.01 eV higher; Si2–Zn1 (2.40 Å), 0.41 eV higher; Si1–Zn2 (2.56 Å), 1.02 eV higher; Si1–Zn2 (2.52 Å), 1.09 eV higher; Ca–Zn1 (6.72 Å), 4.66 eV higher; Ca–Zn1 (6.34 Å) from its first guess, 4.67 eV higher; La–Zn1 (5.25 Å), 4.79 eV higher; Ca–Zn1 (6.34 Å) from a pushed guess, 4.88 eV higher. Part of that comparison is only on the relaxation's coarser k-points. Ca–Zn2 (3.29 Å), La–Zn1 (3.20 Å), Ca–Zn1 (3.23 Å), Ca–Si1 (3.18 Å), La–Si2 (3.20 Å), Ca–Si2 (3.25 Å), another Ca–Zn1 (3.23 Å), Ca–Si1 (3.96 Å) and another La–Si2 (3.20 Å) don't count, since on relaxing one of the two atoms goes back to its own site. Further pairs were relaxed only with that potential, which puts Si2–Zn2 (5.00 Å), Ca–Zn2 (3.31 Å), La–Si1 (5.22 Å) and 4 more higher, though it can misrank them."]}, "run_times": {"this_property": ["The learned potential PET-OMat, relaxations of a supercell with an antisite pair, 2 runs (55 atoms): 46 s (8 defect positions) and 81 s (16 defect positions) on 16 vCPUs.", "r²SCAN relaxation in a fixed cell, 21 runs (55 atoms, 18 k-points): from 36 s (4 steps) to 3.5 min (23 steps) on 16 vCPUs (AMD EPYC), summing to 33 min.", "r²SCAN single point, 6 runs: from 37 s (11 atoms, 720 k-points) to 4.0 min (55 atoms, 144 k-points) on 16 vCPUs (AMD EPYC), summing to 18 min.", "r²SCAN single point (11 atoms, 90 k-points): 13 s on 4 vCPUs (AMD EPYC).", "Together these used 14 vCPU-hours.", "Its runs, timed or not, include those on the perfect crystal."]}}